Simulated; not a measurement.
{"formula": "CaGeO3", "space_group": "P-1", "property": "point defect", "of": {"defect": "O vacancy", "site": ["O", "2i", 0.3617, 0.8837, 0.6165]}, "method": {"name": "r²SCAN supercell at one k-point, searched from several starting structures in PBEsol, corrected for its size, and set against HSE06's band edges", "program": "VASP 6.6.1, with our DFT code for the band edges and the permittivity, and pydefect 0.10.1 for the correction", "known_error": "Seven anion vacancies' levels were 0.6 eV from measured ones on average; formation energies were 0.5 eV off for Schottky and Frenkel pairs, nearly all in halides, and a like calculation of neutral oxygen vacancies was 0.8 eV off."}, "notes": ["The remaining notes are on the crystal's structure and ground state.", "A crystal with this formula and space group has been made, but this one began from another, predicted structure, and needn't have the same arrangement of atoms.", "The gap in r²SCAN is typically 20 to 30% too narrow, by our tests."], "caution": "Some of these results are doubtful; see the notes after them.", "structure": {"cell": {"a": 6.835, "b": 6.846, "c": 9.399, "alpha": 84.84, "beta": 70.65, "gamma": 77.32}, "sites": [["Ca", "2i", 0.0652, 0.4325, 0.1678], ["Ca", "2i", 0.2436, 0.2746, 0.4924], ["Ca", "2i", 0.2821, 0.8932, 0.8681], ["Ge", "2i", 0.1505, 0.9091, 0.2162], ["Ge", "2i", 0.2781, 0.7748, 0.4965], ["Ge", "2i", 0.4786, 0.4427, 0.8093], ["O", "2i", 0.0288, 0.2451, 0.7408], ["O", "2i", 0.0905, 0.1015, 0.0964], ["O", "2i", 0.0947, 0.6247, 0.5651], ["O", "2i", 0.1984, 0.9793, 0.3776], ["O", "2i", 0.2246, 0.5455, 0.9171], ["O", "2i", 0.3617, 0.8837, 0.6165], ["O", "2i", 0.3737, 0.3717, 0.2286], ["O", "2i", 0.4096, 0.7788, 0.104], ["O", "2i", 0.4803, 0.358, 0.634]], "relaxed_in": "r²SCAN", "starting_structure": "a calculated one from the Alexandria database"}, "values": {"host_band_gap_eV": 5.22, "stable_charges": [2, 0], "further_charges_may_be_stable": true, "transition_levels": [{"charges": "+2/0", "above_valence_band_eV": 2.19, "below_conduction_band_eV": 3.04}], "formation_energy_with_fermi_level_at_valence_band_top_eV": {"+2": -3.82, "+1": -1.46, "0": 0.56}, "formation_energy_with_fermi_level_in_mid_gap_eV": 0.56, "growth_for_these_energies": {"favours_the_defect": "most", "chemical_potentials_from_elements_at_0_K_eV": {"O": -2.82}, "in_equilibrium_with": ["the phases into which the crystal would decompose, in its place", "elemental Ge", "solid CaGe₂O₅ from the Materials Project", "solid Ca₂GeO₄ from the Materials Project"]}, "opposite_growth": {"chemical_potentials_from_elements_at_0_K_eV": {"O": -1.1}, "in_equilibrium_with": ["the phases into which the crystal would decompose, in its place", "O₂ gas at 1000 K and 1 bar"], "adds_to_formation_energy_eV": 1.72}, "capture_of_a_carrier": {"charge_before": 2, "captures": "electron", "zero_phonon_line_eV": 2.87, "relaxation_energy_eV": 2.26, "mean_phonon_energy_meV": 19, "huang_rhys_factor": 122.1, "classical_barrier_to_nonradiative_capture_eV": 0.04, "emission_peak_if_radiative_eV": null, "emission_width_at_300_K_eV": null}}, "ground_state": {"method": "r²SCAN", "program": "our DFT code", "energy_above_hull_meV_per_atom": 21, "magnetic_order": "none"}, "notes_on_the_results": {"notes": ["Charges from +2 to 0 were calculated, in a supercell of 90 atoms whose images lie 10.7 Å apart. There, at one mean-value k-point, away from Γ, VASP relaxed eight defect structures with PBEsol, and then, with r²SCAN, the best at each charge that the defect held. A relaxation stops, often at its first step in the second functional, once it is predicted to gain under 4 meV more in the first or 8 meV in the second, and that gain is counted. One that runs out of steps may have up to 50 meV left. The size correction (after Kumagai and Oba) uses a static permittivity of 8.3 to 14.5 by axis. Of three sites it is on the one that is lowest at a charge of +2, by 0.31 and 1.19 eV in PBEsol. Its other charges were started only there, and on another site its levels may differ. Of the nine sites that O has, only three were calculated.", "Aligned by the mean electrostatic potential, HSE06's valence-band top lies 0.78 eV below r²SCAN's, and its conduction-band bottom 0.32 eV above r²SCAN's, whose gap is 4.13 eV with the supercell's settings. Unless it is said below, a deep level stays put while those edges move, so its depth changes by that edge's shift.", "The level (+2/0) takes more than one electron at once (negative U), and there the charge +1 lies 0.17 eV higher.", "At a charge of +2, one O atom nearby moves 1.0 Å towards the site, and then has 2 Ge at 1.81 to 1.90 Å and 2 Ca at 2.50 to 2.60 Å. At a charge of 0, its nearest Ge (at first 1.71 Å away) moves about 0.25 Å inwards.", "These energies put the crystal 12 meV per atom above its competing phases of other formulas, which is within the functional's error, so it is taken as level with them, which narrows the chemical potentials' range or fixes them.", "At a charge of +2 the defect can capture an electron from the conduction-band bottom, which frees 2.87 eV. The atoms then move, by 9.3 amu^½ Å in mass-weighted distance, and give 2.26 eV to phonons, so the emission peaks at 0.60 eV. Of that relaxation, 0.31 eV is the correction for the cell's size, mostly for the ions' polarisation beyond it. The motion and its forces are only those within the cell. By the forces that set off that motion, the phonons' mean energy is 19 meV, and so the Huang–Rhys factor is 122. That makes the band 0.48 eV wide at half its height in the cold, and 0.82 eV at 300 K. The two states' parabolas cross 0.04 eV up, which is the classical barrier to capture without light. Any error in HSE06's gap passes into these energies. This capture is at the level (+2/+1), 2.35 eV above the valence-band top and 2.87 eV below the conduction-band bottom. That isn't among the levels above, since the state at a charge of +1 misses being stable by 0.17 eV where it comes nearest. In that state, with one unpaired electron and 66% of the atoms' spin on one Ge and one O, its nearest Ge (at first 1.71 Å away) moves about 0.05 Å inwards. Stiff modes rule the phonons' mean energy, so the Huang–Rhys factor is a lower bound. By these energies so much of what the capture frees goes to phonons that it would hardly give light, so its peak and width are only for information. The electron is taken from its band's edge, though by this method it first traps itself in this crystal, by 0.34 eV, which would lower the zero-phonon line by as much. In our tests in GaN, this method's emission peaks were 0.15 to 0.9 eV too low.", "No run was made at a negative charge, since the search stops where PBEsol shows no level of the defect's own for more electrons, so such a state isn't ruled out.", "O₂ is taken as no richer than at 1000 K and 1 bar, and all else is at 0 K. With the Fermi level less than 1.91 eV above the valence-band top its energy is below zero, so it would form until it had pushed the Fermi level back.", "Only the nearest neighbours are listed, so longer bonds may be left out. HSE06 often makes so wide a gap too narrow, by a few tenths of an eV or, in the widest, by over 2 eV, so levels may lie further from one edge or both than is given, and one just inside the true gap may be missed. The edges' error also passes into the formation energies of charged states, and of those with a shallow or localised carrier.", "The remaining notes are on the crystal's structure and ground state.", "The crystal lies 21 meV per atom above another structure of this formula, one from the Materials Project in space group I4_1/a."]}, "run_times": {"this_property": ["Our DFT code, r²SCAN single point (30 atoms, 24 k-points): 34 s on 4 vCPUs (Intel Xeon).", "Our DFT code, HSE06 single point with band energies (30 atoms, 18 k-points, bands at 3 k-points): 4.2 min on 16 vCPUs (Intel Xeon).", "Our DFT code, r²SCAN single point with band energies (30 atoms, 60 k-points, bands at 4 k-points): 9 s on 16 vCPUs (AMD EPYC).", "Our DFT code, r²SCAN DFPT Γ-point phonons, permittivity and Born charges with their ground state (30 atoms, 24 k-points, further k-points of its own for the field's response): 79 s on 16 vCPUs (AMD EPYC).", "pydefect, finite-size charge corrections, 10 runs: 2 to 3 s each on 4 vCPUs, summing to 21 s.", "Its runs, timed or not, include those on the perfect crystal, and any on an element, but not those behind its hull of competing phases."]}}